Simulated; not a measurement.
{"formula": "CrTa2O5N", "space_group": "P1", "property": "refractive index and optical absorption", "method": {"name": "r²SCAN+U by independent particles, moved to HSE06's gap, without excitons, local fields, phonons or spin–orbit coupling", "program": "dft", "known_error": "We have no test on magnets, and in our tests on 54 other crystals with direct gaps over 1.2 eV, it missed the refractive index measured below the gap by 3% on average."}, "notes": ["In a magnet one shift for all transitions is crude, and those within an ion's own shell, which colour many such crystals, are missing.", "The onsets share the error of HSE06's gap. In our tests on 44 magnetic insulators of 3d metals, HSE06 missed the measured gap, mostly an edge of absorption, by 0.7 eV on average, and was usually too wide.", "The remaining notes are on the crystal's structure and ground state.", "In our tests on oxides, the gap in r²SCAN with a U missed measured ones by 0.5 eV on average, and was about as often too wide as too narrow.", "r²SCAN+U can choose the wrong magnetic order, or give one to a crystal that really has none."], "values": {"refractive_index_at_long_wavelengths": 2.37, "electronic_permittivity": 5.62, "refractive_index_at_589_nm": 2.47, "refractive_index_at_589_nm_by_polarisation": {"at 33° from b": 2.37, "at 33° from a": 2.42, "at 15° from c": 2.61}, "birefringence_at_long_wavelengths": 0.209, "birefringence_at_589_nm": 0.245, "abbe_number": 18, "onset_of_direct_absorption_at_1_per_μm_eV": 3.53, "onset_above_band_gap_eV": 0.39, "onset_of_direct_absorption_at_10_per_μm_eV": 3.73, "direct_absorption_at_589_nm_per_μm": 0, "efficiency_of_an_ideal_solar_cell_0.5_μm_thick_by_direct_absorption_percent": 1.6}, "structure": {"cell": {"a": 4.701, "b": 4.701, "c": 9.16, "alpha": 89.79, "beta": 89.93, "gamma": 89.72}, "sites": [["Cr", "1a", 0, 0, 0], ["Cr", "1a", 0.4988, 0.5019, 0.499], ["Ta", "1a", 0.0003, 0.99, 0.337], ["Ta", "1a", 0.0157, 0.0013, 0.6788], ["Ta", "1a", 0.504, 0.4741, 0.8358], ["Ta", "1a", 0.5088, 0.4871, 0.1606], ["O", "1a", 0.1923, 0.1965, 0.4982], ["O", "1a", 0.1949, 0.1954, 0.172], ["O", "1a", 0.2998, 0.6983, 0.335], ["O", "1a", 0.3068, 0.7001, 0.6635], ["O", "1a", 0.3089, 0.6955, 0.0016], ["O", "1a", 0.6945, 0.3039, 0.3333], ["O", "1a", 0.6986, 0.3063, 0.6637], ["O", "1a", 0.7991, 0.8036, 0.4955], ["O", "1a", 0.802, 0.8029, 0.1735], ["O", "1a", 0.8043, 0.8049, 0.8299], ["N", "1a", 0.1966, 0.198, 0.833], ["N", "1a", 0.6996, 0.3025, 0.0027]], "relaxed_in": "r²SCAN+U (U = 1 eV on Cr)", "starting_structure": "a calculated one from the Alexandria database"}, "ground_state": {"method": "r²SCAN+U", "program": "dft", "energy_above_hull_meV_per_atom": 45, "magnetic_order": "antiferromagnetic"}, "notes_on_the_results": {"notes": ["Every transition is moved up by 1.02 eV, which makes the least direct gap 3.16 eV, as in HSE06. The band gap in HSE06 is 3.14 eV, and without phonons nothing is absorbed between the two.", "The transition across r²SCAN+U's least direct gap is forbidden or nearly so: its Kane energy 2|p|²/m is under 0.01 eV. The first transition at that point whose mean Kane energy is 1 eV or more lies 1.69 eV higher.", "Direct absorption that is under 1 per μm, but can still matter in a thick piece, begins at the least direct gap of 3.16 eV.", "Some polarisation reaches 1 per μm at 3.34 eV, and at 3.68 eV all of them do, a spread of 0.35 eV. The first polarisation lies at 35° from c and the last at 39° from a, 68° apart. In between, the strongest absorption falls back to 1.8 per μm, at 3.50 eV.", "Up to 10 eV, the mean ε₂, smoothed by 0.1 eV, has a peak of 7.0 at 6.2 eV.", "Sunlight (AM1.5G) offers 1.2 mA/cm² above the band gap of 3.14 eV, of which a film 500 nm thick on a mirror, with no reflection at its front, absorbs 0.6. With only the radiative loss of a perfect absorber with that gap, a film's efficiency would be 1.6%."]}, "run_times": {"this_property": ["HSE06 single point with band energies (36 atoms, 20 k-points, bands at 6 k-points, spin-polarised): 2.2 min on 16 vCPUs (AMD EPYC).", "r²SCAN+U single point with independent-particle optics (36 atoms, 96 k-points, 48-point k-mesh for the optics, 304 bands, k·p interpolation between the k-points, spin-polarised): 4.3 min on 16 vCPUs (AMD EPYC).", "r²SCAN+U single point with independent-particle optics (36 atoms, 96 k-points, 1 k-point for the optics, 109 empty bands, spin-polarised): 2.0 min on 16 vCPUs (AMD EPYC).", "Together these used 2.3 vCPU-hours."]}}